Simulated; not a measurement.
{"formula": "Rb2TeI6", "space_group": "Fm-3m", "property": "Seebeck coefficient against doping and temperature", "of": {"carriers": "electrons"}, "method": {"name": "Boltzmann equation at a constant relaxation time, on HSE06's bands with spin–orbit coupling, as our own script fitted them to its levels and r²SCAN's", "program": "The DFT code and BoltzTraP2 26.3.1", "known_error": "In our only tests with gaps over 1 eV in r²SCAN, on three oxides and TiCoSb, whose gaps reach 2.2 eV, it fell short of all 14 measured coefficients, typically by a third."}, "notes": ["BoltzTraP2 interpolated the bands from 88 k-points that symmetry leaves distinct, and misses further points near the edges by about 3 meV.", "Each mass is that of one parabolic band with as many electrons and the same conductivity or Seebeck coefficient.", "While one sign of carrier conducts, the coefficient depends on how the relaxation time changes with energy, and not on its length. The second set of values has scattering in proportion to the density of states, which in doped crystals missed measurements by more, nearly always falling short, and sometimes had the wrong sign.", "The highest power factor is sought among the dopings of 10¹⁷ to 10²¹ per cm³ that give the coefficient the carriers' own sign, and leave the Fermi level within 0.5 eV of the gap.", "Doping only moves the Fermi level in the static crystal's bands, which is crude at 10²¹ per cm³. Phonon drag and polarons are left out, and whether the crystal can be so doped or so heated isn't calculated.", "The remaining notes are on the crystal's structure and ground state.", "The gap of a halide in r²SCAN+rVV10 is typically 25 to 35% too narrow, by our tests.", "With spin–orbit coupling a gap in r²SCAN+rVV10 is usually too narrow, so it needn't be nearer the real one than the gap without."], "caution": "Some of these results are doubtful; see the notes after them.", "structure": {"cell": {"a": 11.579}, "sites": [["Rb", "8c", 0.25, 0.25, 0.25], ["Te", "4a", 0, 0, 0], ["I", "24e", 0.2535, 0, 0]], "relaxed_in": "r²SCAN+rVV10", "starting_structure": "a calculated one from the Materials Cloud three-dimensional crystals database, as copied in the data set Massive Atomic Diversity"}, "values": {"net_doping_per_cm3": [1e+18, 1e+19, 1e+20, 1e+21], "seebeck_coefficient_microvolt_per_K": {"300 K": [-445, -252, -93, -21], "600 K": [-538, -341, -160, -37], "900 K": [-592, -394, -204, -50]}, "seebeck_coefficient_with_scattering_by_density_of_states_microvolt_per_K": {"300 K": [-392, -202, -57, 12], "600 K": [-481, -286, -108, 14], "900 K": [-532, -334, -146, 6]}, "conductivity_over_relaxation_time_1e18_per_ohm_m_s": {"300 K": [0.1, 0.99, 9.2, 59], "600 K": [0.092, 0.91, 8.6, 54], "900 K": [0.082, 0.82, 7.8, 49]}, "undoped_seebeck_coefficient_microvolt_per_K": {"900 K": -650}, "undoped_seebeck_coefficient_with_scattering_by_density_of_states_microvolt_per_K": {"900 K": -851}, "undoped_conductivity_over_relaxation_time_1e18_per_ohm_m_s": {"900 K": 0.0015}, "undoped_carriers_of_each_sign_per_cm3": {"900 K": 1.5e+16}, "fermi_level_above_the_conduction_band_bottom_eV": {"300 K": [-0.07, 0.0, 0.1, 0.4], "600 K": [-0.2, -0.07, 0.08, 0.39], "900 K": [-0.35, -0.17, 0.04, 0.36]}, "conductivity_mass_in_electron_masses": {"300 K": [0.28, 0.28, 0.3, 0.48], "600 K": [0.31, 0.31, 0.33, 0.52], "900 K": [0.34, 0.34, 0.36, 0.58]}, "seebeck_mass_in_electron_masses": {"300 K": [0.69, 0.69, 0.71, 0.69], "600 K": [0.71, 0.71, 0.72, 0.61], "900 K": [0.71, 0.71, 0.72, 0.56]}, "highest_power_factor_over_relaxation_time_1e10_W_per_m_K2_s": {"300 K": 8.5, "600 K": 22, "900 K": 35}, "doping_at_that_power_factor_per_cm3": {"300 K": 5e+19, "600 K": 1e+20, "900 K": 2e+20}, "seebeck_coefficient_at_that_power_factor_microvolt_per_K": {"300 K": -133, "600 K": -144, "900 K": -159}, "gap_of_these_bands_eV": 1.51}, "ground_state": {"method": "r²SCAN+rVV10", "program": "dft", "energy_above_hull_meV_per_atom": 11, "magnetic_order": "none"}, "notes_on_the_results": {"notes": ["The bands are r²SCAN's, corrected by a fit to HSE06's own levels at 45 k-points. Near the edges the fit misses a point that is left out of it by about 9 meV, on average.", "The bands have a gap of 1.51 eV, against a gap of 1.19 eV in r²SCAN with spin–orbit coupling.", "Within 0.3 eV of their bottom, the conduction bands have minima at L (4 valleys). Valleys with a barrier of under 15 meV between them count as one.", "The undoped values hang on the gap, and the coefficient above all on the assumption that electrons and holes have the same relaxation time. At 900 K they hold only for a perfect crystal, since a real one's defects can outnumber so few carriers. At 900 K the coefficient can be tens of μV/K off, since the sums count no state over 18 kT from the Fermi level. At 300 and 600 K the gap is too wide for the sums to give them.", "The remaining notes are on the crystal's structure and ground state.", "The crystal lies 11 meV per atom above another structure of this formula, one built by analogy with a form of K₂TeI₆, in space group P2_1/c.", "Another structure of this formula, one from the Materials Project in space group P4/mnc, lies 9 meV per atom below the crystal."]}, "run_times": {"this_property": ["r²SCAN single point, 2 runs (9 atoms): 5 s (3×3×3 k-mesh) and 7 s (5×5×5 k-mesh) on 4 vCPUs (AMD EPYC).", "r²SCAN single point with band energies, 2 runs (9 atoms, 3×3×3 k-mesh): 6 s (bands at 16 k-points) and 8 s (bands at 22 k-points) on 4 vCPUs (AMD EPYC).", "r²SCAN+SOC single point with band energies, 4 runs (9 atoms, 3×3×3 k-mesh): from 11 s (bands at 10 k-points) to 37 s (bands at 65 k-points) on 16 vCPUs (Intel Xeon), summing to 79 s.", "r²SCAN+SOC single point with band energies, 2 runs (9 atoms, 3×3×3 k-mesh): 22 s (bands at 3 k-points) and 43 s (bands at 7 k-points) on 4 vCPUs (Intel Xeon).", "Gaussian-process model of a hybrid's correction to the bands, 4 runs: 1 s each on 4 vCPUs (AMD EPYC), summing to 4 s.", "HSE06+SOC single point with band energies, 3 runs (9 atoms, 2×2×2 k-mesh, light settings): from 2.0 min (bands at 12 k-points) to 2.9 min (bands at 18 k-points) on 16 vCPUs (Intel Xeon), summing to 7.2 min.", "BoltzTraP2, band interpolation and Boltzmann transport (9 atoms, 11 bands, 88 irreducible k-points): 3 s on 4 vCPUs (AMD EPYC).", "BoltzTraP2, band interpolation and search for valleys (9 atoms, 11 bands, 88 irreducible k-points): 2 s on 4 vCPUs (AMD EPYC).", "Together these used 2.4 vCPU-hours."]}}